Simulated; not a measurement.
{"formula": "Sn2ClF3", "space_group": "P2_1/m", "property": "spin–orbit splittings at the band edges", "method": {"name": "r²SCAN with spin–orbit coupling", "program": "dft", "known_error": "In our tests on 11 semiconductors with no atom heavier than tellurium, r²SCAN's split-off energies were typically 5% under the measured ones (in Carrier and Wei, arXiv:cond-mat/0403409), while its gaps are usually too narrow, and its spin splittings have had only one test against measurement (Sakano et al., arXiv:1205.3005)."}, "notes": ["The bands, and so the gap, were made self-consistent with spin–orbit coupling, with no atom moved.", "The crystal has an inversion, which with time reversal keeps every level twofold, so no band's spins are split.", "Coordinates of k are in the reciprocal axes of the conventional cell.", "The remaining notes are on the crystal's structure and ground state.", "The gap of a halide in r²SCAN+rVV10 is typically 25 to 35% too narrow, by our tests."], "values": {"r²SCAN_gap_without_the_coupling_eV": 3.39, "r²SCAN_gap_with_the_coupling_eV": 3.37, "valence_top_at": "zone-boundary point k = (0, 0, 0.5)", "conduction_bottom_at": "near k = (0, 0, 0.08)", "valence_spin_splitting_meV": 0, "valence_spin_splitting_coefficient_α_eV_Å": 0, "conduction_spin_splitting_meV": 0, "conduction_spin_splitting_coefficient_α_eV_Å": 0}, "structure": {"cell": {"a": 4.309, "b": 8.29, "c": 6.89, "beta": 101.22}, "sites": [["Sn", "4f", 0.2151, 0.0221, 0.269], ["Cl", "2e", 0.4573, 0.25, 0.0199], ["F", "2e", 0.2069, 0.25, 0.4057], ["F", "4f", 0.288, 0.5389, 0.5923]], "relaxed_in": "r²SCAN+rVV10", "starting_structure": "a calculated one from the Alexandria database"}, "ground_state": {"method": "r²SCAN+rVV10", "program": "dft", "energy_above_hull_meV_per_atom": 33, "magnetic_order": "none"}, "notes_on_the_results": {"notes": ["Without the coupling, neither edge is a threefold level that lies clear of the other bands, so no split-off energy is given.", "The remaining notes are on the crystal's structure and ground state.", "The crystal lies 33 meV per atom above another structure of this formula, one from the Materials Project in space group P2_13."]}, "run_times": {"this_property": ["r²SCAN single point, 2 runs (12 atoms): 10 s (54 k-points) and 24 s (162 k-points) on 4 vCPUs (Intel Xeon).", "r²SCAN single point with band energies (12 atoms, 54 k-points, bands at 100 k-points): 7 s on 16 vCPUs (Intel Xeon).", "r²SCAN single point with band energies (12 atoms, 54 k-points, bands at 20 k-points): 16 s on 4 vCPUs (Intel Xeon).", "r²SCAN+SOC single point with band energies (12 atoms, 54 k-points, with a search for the band edges over many further k-points): 20 s on 16 vCPUs (Intel Xeon).", "Together these used 11 vCPU-minutes."]}}